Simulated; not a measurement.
{"step": "CCHCHCHCO* → CCHCHCHC* + O*", "face": "Pt(111)", "about": "Part of a network of reactions for the thermal atomic layer deposition of Pt on itself. The slab was cut from the crystal at rev-vdW-DF2's lattice (a = 3.954 Å), and is 6.8 Å thick, with its lowest 50% of atoms held. In rev-vdW-DF2's tests of this slab with Cl, CO and an adatom, a finer k-mesh than the energies' moved an energy of adsorption by up to 0.02 eV (1.5%), a wider cell (where the site was the same) by 0.03 eV (1.7%), and more held layers by 0.04 eV (2.7%), where the percentages are of those energies' mean size.", "method": "Plane-wave PAW DFT in our DFT code. rev-vdW-DF2 made the structures and vibrations, from starts that learned potentials proposed, and r²SCAN+rVV10, optB88-vdW and RPBE are single points on those structures. optB88-vdW is close kin to rev-vdW-DF2, so their agreement shows little, and RPBE has no dispersion, so it binds large fragments too weakly. A star marks what is adsorbed. Each fragment is alone in its cell on a clean face, where a film that grows is crowded and rough. Energies are electronic, with no zero-point energy unless they say so. The slab is Pt76, with its lowest 38 atoms held, in a cell of 1.29 nm² by 25 Å, with a dipole correction. Its k-mesh is 2×2 shifted for structures and 3×3 shifted for energies, which are extrapolated from a Gaussian smearing of 0.2 eV. Each energy had a search for lower electronic states. rev-vdW-DF2's also tested for a magnet, and the other methods have spin only where it found one. Wavenumbers are with the slab held still, so by the reduced mass the stretch of a bond to one of its atoms is too low, by up to about half where that atom is much the lighter. Reactants and products are each at their lowest found, and apart, from runs that aren't among those timed here. Atoms count as bonded within 1.22 times the sum of their covalent radii plus 0.1 Å, and hollows of different stacking aren't told apart.", "search": "The learned potential PET-MAD began 18 scans and 40 guesses with the bonds half made, and refined the lowest, which it also tried at 24 other places. Another learned potential climbed from 32 copies of the lowest tops. DFT tried 4 of the lowest paths, and a lower one may exist. Moves between sites and conformers are taken to be faster than the step. One calculator jumped between all these structures, which is the likely cause of any warning on its trajectory's energy.", "known_errors": ["Against 15 barriers of small molecules on Ru, Rh, Ir and NiAl, derived from measurements (three are those of functionals that match molecular beams, one of them RPBE), the mean absolute error was 0.41 eV (46% of the mean size) in rev-vdW-DF2, 0.50 (55%) in r²SCAN+rVV10, 0.35 (39%) in optB88-vdW and 0.16 (18%) in RPBE. On average rev-vdW-DF2 put the 7 from the gas 0.56 eV (77%) too low, the 5 splittings on the surface 0.29 eV (31%) too low and the 3 recombinations 0.28 eV (22%) too high. In rev-vdW-DF2, 29 differences between them of over 0.2 eV (0.87 on average) were 58% off, and 86% had the right sign. So rev-vdW-DF2 missed our pass mark (0.2 eV and 25%, with differences under 50% off and 85% right in sign). RPBE met it. Trends between faces are barely tested. No measured case had a halogen, a precursor or a large ligand, or was on Mo or a silicide.", "A random 162 steps were searched again on PET-MAD alone, about three times as hard and from another seed. In rev-vdW-DF2 its top was over 0.1 eV lower (about 14% of a typical barrier) in 24, and that much higher in 11. Only 10 of the lower ones were converged saddles that lead to the products, and those were at most 0.5 eV lower.", "As a test of the program alone, VASP made r²SCAN+rVV10 single points on the same structures for 1099 steps of smaller fragments without spin. Its barriers differed from our DFT code's by a mean 0.004 eV (0.6% of their mean size), and by at most 0.03."], "outcome": "The top is a saddle that was converged on DFT's forces, with a negative curvature along its mode. DFT relaxations from its two sides gave the structures before and after it. Those could stop at 0.05 eV/Å, so either may be a shelf and no true minimum.", "top_above_the_reactants_eV": {"rev-vdW-DF2": 2.25, "r²SCAN+rVV10": 2.38, "optB88-vdW": 2.2, "RPBE": 2.28, "range": "0.18 eV, 8% of their mean size (0.18 eV without RPBE)"}, "reaction_energy_eV": {"rev-vdW-DF2": 0.6, "r²SCAN+rVV10": 0.52, "optB88-vdW": 0.57, "RPBE": 0.7, "range": "0.18 eV, 30% of their mean size (0.08 eV without RPBE)", "signs": "agree"}, "rates": {"about": "By transition-state theory, at kT/h over the highest in free energy of the top and the two sides, with no tunnelling, diffusion or count of equivalent paths. Where two fragments meet, a constant is per site, and is to be multiplied by both coverages. The adsorbate's atoms vibrate harmonically on a rigid slab, with imaginary modes and those under 50 cm⁻¹ raised to that, which understates the entropy of what is loosely bound.", "°C": [200, 300, 400], "forward": {"rev-vdW-DF2_zero_point_change_to_the_top_eV": -0.06, "rev-vdW-DF2_prefactor_over_the_top_at_300_°C_per_s": "9.0e+12", "log10_rate_constant_per_s": {"rev-vdW-DF2": [-10.4, -6.3, -3.4], "r²SCAN+rVV10": [-11.8, -7.4, -4.3], "optB88-vdW": [-9.8, -5.8, -2.9], "RPBE": [-10.7, -6.5, -3.6], "range": [2.0, 1.6, 1.4], "range_without_RPBE": [2.0, 1.6, 1.4]}}, "backward": {"rev-vdW-DF2_zero_point_change_to_the_top_eV": -0.02, "rev-vdW-DF2_prefactor_over_the_top_at_300_°C_per_s": "7.7e+12", "log10_rate_constant_per_s": {"rev-vdW-DF2": [-4.6, -1.5, 0.7], "r²SCAN+rVV10": [-6.7, -3.3, -0.8], "optB88-vdW": [-4.3, -1.3, 0.9], "RPBE": [-3.7, -0.8, 1.3], "range": [3.0, 2.5, 2.1], "range_without_RPBE": [2.4, 2.0, 1.7]}}}, "in_rev-vdW-DF2": {"apart": {"CCHCHCHCO*": "C to 3 Pt; C to 1 Pt (×4)", "CCHCHCHC*": "C to 3 Pt (×2)", "O*": "O to 3 Pt"}, "along_the_path": {"before": {"eV_against_the_top_on_the_structures_mesh": -1.78, "parting_C8–O9_Å": 1.27, "bonded": "C to 3 Pt; C to 1 Pt; O to 1 Pt"}, "top": {"eV_against_the_top_on_the_structures_mesh": 0.0, "parting_C8–O9_Å": 1.9, "bonded": "C to 3 Pt; C to 2 Pt; O to 2 Pt"}, "after": {"eV_against_the_top_on_the_structures_mesh": -1.37, "parting_C8–O9_Å": 3.0, "bonded": "C to 3 Pt (×2); O to 3 Pt"}}, "at_the_top": {"bonds_to_the_slab_Å": {"C1–Pt(s)": [2.01, 2.02, 2.06], "C8–Pt(s)": [1.97, 2.01], "O9–Pt(s)": [2.04, 2.17]}, "own_bonds_Å": {"C1–C2": 1.41, "C2–H3": 1.09, "C2–C4": 1.4, "C4–H5": 1.09, "C4–C6": 1.41, "C6–H7": 1.09, "C6–C8": 1.39}, "bader_charge_e": -0.73, "bader_charges_e": {"C1": -0.23, "C2": 0.01, "H3": 0.07, "C4": 0.02, "H5": 0.05, "C6": 0.04, "H7": 0.07, "C8": -0.07, "O9": -0.68}, "work_function_eV": {"clean": 5.95, "with_it": 5.21}, "d_band_centre_of_the_bonded_atoms_when_clean_eV": -2.18, "largest_move_of_a_slab_atom_Å": 0.28, "wavenumbers_cm-1": "473i 90 171 210 277 302 364 394 418 441 528 536 607 688 800 825 937 994 1147 1178 1214 1320 1438 1461 3056 3067 3083", "structure_Å": "C1 0.00 0.00 1.27; C2 0.20 0.19 2.65; H3 0.68 -0.63 3.20; C4 -0.13 1.35 3.35; H5 0.12 1.37 4.41; C6 -0.73 2.52 2.84; H7 -0.95 3.35 3.52; C8 -1.07 2.66 1.50; O9 -2.76 3.51 1.39; Pt(s) -1.02 1.29 0.09; Pt(s) 1.70 0.17 0.12; Pt(s) -0.60 -1.57 0.16; Pt(s) -1.09 4.18 0.18; Pt(s) -3.61 2.28 0.01"}}, "run_times": ["a search for a fragment's poses with the learned potential PET-MAD (85 atoms): 536 s on 16 vCPUs (Intel Xeon).", "a search for a step's saddles with the learned potential PET-MAD (85 atoms): 759 s on 16 vCPUs (AMD EPYC).", "rev-vdW-DF2 search for a saddle and its ends in our DFT code, with the learned potential PET-MAD choosing the steps, 2 runs (85 atoms): 1,031 to 1,581 s each on 16 vCPUs (AMD EPYC).", "rev-vdW-DF2 relaxation of a slab in our DFT code (76 atoms): 85 s on 16 vCPUs (Intel Xeon).", "rev-vdW-DF2 single point on a slab in our DFT code, with a search for lower electronic states, 3 runs (76 to 85 atoms): 26 to 526 s each on 16 vCPUs (AMD EPYC).", "r²SCAN+rVV10 single point on a slab in our DFT code, with a search for lower electronic states, 2 runs (76 to 85 atoms): 201 to 341 s each on 16 vCPUs (AMD EPYC).", "optB88-vdW single point on a slab in our DFT code, with a search for lower electronic states, 2 runs (76 to 85 atoms): 106 to 302 s each on 16 vCPUs (AMD EPYC, Intel Xeon).", "RPBE single point on a slab in our DFT code, with a search for lower electronic states, 2 runs (76 to 85 atoms): 63 to 88 s each on 16 vCPUs (AMD EPYC, Intel Xeon).", "searches for saddles and their ends with a learned potential, and not DFT (85 atoms): 18 s on one shared H100.", "rev-vdW-DF2 force constants of an adsorbate by finite differences in our DFT code, 2 runs (85 atoms): 961 to 1,620 s each on 16 vCPUs (AMD EPYC, Intel Xeon)."]}